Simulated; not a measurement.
{"formula": "La2PdPt4As3", "space_group": "P-4m2", "property": "electric field gradients and quadrupole couplings", "method": {"name": "r²SCAN", "program": "dft", "known_error": "In our tests on 74 crystals, 83 quadrupole couplings of various elements lay typically 10% from the measured ones, and within 25% four times in five, though small ones can be far off."}, "notes": ["The gradients are for atoms at rest. Vzz is the tensor's principal value of largest size. A coupling is the size of eQVzz/h, for the isotope's tabulated quadrupole moment Q (Stone, IAEA, INDC(NDS)-0833, 2021). A site's number counts its element's sites in the structure's order.", "Spin–orbit coupling is left out, which can move the gradients at and beside Pt. In our tests it moved some heavy elements' by next to nothing, and Bi's in Bi₂Se₃ by over half."], "caution": "Some of these results are doubtful; see the notes after them.", "structure": {"cell": {"a": 4.406, "c": 10.155}, "sites": [["La", "2g", 0, 0.5, 0.2478], ["Pd", "1a", 0, 0, 0], ["Pt", "1c", 0.5, 0.5, 0.5], ["Pt", "1d", 0, 0, 0.5], ["Pt", "2g", 0, 0.5, 0.8641], ["As", "1b", 0.5, 0.5, 0], ["As", "2g", 0, 0.5, 0.6271]], "relaxed_in": "r²SCAN", "starting_structure": "a calculated one from the Alexandria database"}, "values": {"sites": {"La": {"Vzz_1e21_V_per_m2": 1.23, "asymmetry": 0.16, "isotope": "139La", "quadrupole_coupling_size_MHz": 6.12, "highest_NQR_line_MHz": 1.31}, "Pd": {"Vzz_1e21_V_per_m2": null}, "Pt1": {"Vzz_1e21_V_per_m2": null}, "Pt2": {"Vzz_1e21_V_per_m2": null}, "Pt3": {"Vzz_1e21_V_per_m2": null}, "As1": {"Vzz_1e21_V_per_m2": -1.19, "asymmetry": 0.0, "Vzz_axis": "along c", "isotope": "75As", "quadrupole_coupling_size_MHz": 8.96, "highest_NQR_line_MHz": 4.48}, "As2": {"Vzz_1e21_V_per_m2": -0.39, "asymmetry": 0.55, "Vzz_axis": "along c (towards a neighbouring Pt)", "isotope": "75As", "quadrupole_coupling_size_MHz": 2.92, "highest_NQR_line_MHz": 1.53}}}, "ground_state": {"method": "r²SCAN", "program": "dft", "energy_above_hull_meV_per_atom": 115, "magnetic_order": "none"}, "notes_on_the_results": {"notes": ["In 10²¹ V/m², Vzz comes out as +3.02 (asymmetry 0.00) at Pd, −2.76 (asymmetry 0.00) at Pt1, +0.66 (asymmetry 0.00) at Pt2 and −7.83 (asymmetry 0.87) at Pt3. That isn't given as a value, since it's what is left of large parts that cancel, on which our codes have disagreed.", "By Löwdin's projections, As1's p orbital along the axis of Vzz holds 1.20 electrons, and the two across it 1.22 each on average; As2's p orbital along the axis of Vzz holds 1.19 electrons, and the two across it 1.22 each on average. These counts move charge from anions to cations, so they compare only between sites with like neighbours, and to about 0.03 electron. In our tests an imbalance of under 0.2 electron followed the gradient poorly.", "At La, a coarser mesh of k-points may change the gradient by up to a quarter, or by 0.04 × 10²¹ V/m² where it is small.", "Where the asymmetry is near 1, Vzz's sign and axis say little."]}, "run_times": {"this_property": ["r²SCAN single point with electric field gradients, 2 runs (10 atoms): 29 s (2,028 k-points) and 29 s (968 k-points) on 16 vCPUs (Intel Xeon).", "r²SCAN single point (10 atoms, 432 k-points): 49 s on 4 vCPUs (Intel Xeon).", "Together these used 19 vCPU-minutes."]}}